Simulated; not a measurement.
{"material": "amorphous SiO₂/largely crystalline HfO₂ with an oxide layer of 75% In and 25% Ho", "family": "dipole layers between amorphous silica and largely crystalline hafnia", "design": {"dopant": "Ho", "codopant": "In", "share": 75}, "added_cations_1e14_per_cm2": {"Ho": 1.81, "In": 5.44}, "method": "Learned potentials made this structure. NEP89 quenched the two films, and PET-MAD relaxed them, and then, with every mass set to 25 u, melted the middle of the stack at 5000 K, held it at 3200 K for 4.5 ps, cooled it to 1400 K in 9 ps and then to 100 K, and relaxed it. r²SCAN in our DFT code at 500 eV (PAW, Γ point, dipole correction) then relaxed it for up to 12 steps, towards 0.12 eV/Å. Atoms tagged 0 stayed where the potentials put them, and those tagged 2 moved as one body. The undoped stacks' and crystalline oxides' values were calculated beforehand in our DFT code, with the same PAW files. A threshold shift is the vacuum step of a blank, which is the same stack with a layer of HfO₂, less this stack's. The learned potential is poor for open 4f shells, so it melted Y in place of Ho, and only the DFT relaxation tells the two apart. There Ho is trivalent, with its 4f electrons held in the core, so their levels are left out of the gap.", "check_against_measurements": "This method missed its check: for six elements, differences between mean shifts were 0.32 V off, where 0.25 was allowed and predicting no change gives 0.44. That supports a large change's direction, and not its size. The other quantities are unchecked. No measured shift was compared for Ho. No measured shift was compared for In.", "limits": "There is no silicon channel, gate metal or fixed charge, and the layer was put at the interface by hand. The potentials have no explicit long-range electrostatics. PET-MAD's energies favour large dipoles more than r²SCAN's do, so it probably exaggerates differences between layers. The slab's free faces can set its gap. The melt's height is fixed by an assumed volume for each oxide, which the added thickness mostly repeats.", "note": "This is one small glass. Its step scatters from glass to glass by 0.6 to 1.2 V, depending on the layer, so only the mean of many is a prediction. A state's shares are as our DFT code divides it among the atoms, and another division would give other shares.", "caution": "Some of these results are doubtful; see the notes after them.", "zero_of_the_shifts": "The blank only adds HfO₂ to HfO₂, which should shift nothing, yet its vacuum step lies 0.26 ± 0.05 V from that of the stack with no layer, for an unknown cause. So the zero of these shifts is unsure by about that much, and those from the blank were mostly more negative than the measured ones. This layer's mean shift is negative from the blank and positive from the stack with no layer, so the calculation doesn't show which way it moves a threshold.", "threshold_shift_of_all_cells_V": {"mean": -0.193, "standard_error": 0.067, "cells": 126, "mean_from_the_stack_with_no_layer": 0.059}, "r2SCAN": {"vacuum_step_hafnia_less_silica_eV": -0.685, "slab_gap_eV": 2.771, "highest_filled_state_shares": {"O": 0.95, "Si": 0.0, "Hf": 0.04, "Ho": 0.0, "In": 0.0}, "lowest_empty_state_shares": {"O": 0.53, "Si": 0.06, "Hf": 0.02, "Ho": 0.01, "In": 0.39}, "threshold_shift_V": -0.231, "largest_force_left_eV_per_angstrom": 0.05, "dopants": {"Ho": {"effective_coordination_number": 4.26, "oxygen_bond_angstrom": 2.205, "share_of_its_oxygens_on_Si": 0.67, "share_of_its_oxygens_on_Hf": 0.44}, "In": {"effective_coordination_number": 4.62, "oxygen_bond_angstrom": 2.136, "share_of_its_oxygens_on_Si": 0.56, "share_of_its_oxygens_on_Hf": 0.56}}, "Si_O_Si_bridges": 38, "oxygens_on_one_Si": 20, "O_O_bonds": 0}, "structure_from_the_learned_potentials": {"cell_angstrom": [10.5, 10.5, 29.0], "elements": "O O O O O O O O O O Si O O Si O Si O Si Si Si O O Si O Si Si O O O O O O O O O Si Si Si Si O O O O Si Si Si Si O O O O O O Si O Si Si Si O Si Si O O O Si O O O O O O O O O Hf O O Hf O O O O Hf Hf O Hf Hf O O O O O O O Hf Hf Hf O O O Hf O O O O Hf O O O O O Hf Hf O O O O Hf O O O Hf Hf O O Hf Hf O O O Hf O Hf O O Hf Hf O Hf O Hf O O O O Ho O Ho In In O In In In O O O O O O O O In O", "tags": "11111101011001100110110011000111111010000000110010101101010001010100000021221212222211112112111112211221111222121222221121212211222221111121221111111111111111111111", "positions_angstrom": [[3.044, 3.893, 10.894], [0.421, 4.951, 13.455], [8.29, 9.685, 9.918], [0.12, 10.313, 10.889], [8.418, 5.959, 13.903], [7.938, 1.096, 14.145], [4.453, 9.65, 6.786], [2.536, 9.63, 12.19], [8.537, 1.467, 6.337], [8.282, 7.191, 10.425], [3.88, 5.091, 11.675], [7.376, 3.233, 5.024], [0.946, 4.693, 7.026], [3.503, 2.145, 15.168], [5.622, 0.328, 10.705], [6.876, 3.673, 8.947], [5.668, 2.308, 6.549], [7.507, 8.555, 10.817], [1.818, 2.936, 10.546], [7.638, 4.477, 6.065], [7.506, 4.703, 10.002], [6.998, 2.112, 9.396], [7.037, 1.801, 5.809], [3.736, 7.984, 8.844], [8.283, 2.715, 14.285], [9.786, 10.065, 9.495], [4.227, 7.091, 6.438], [0.634, 2.072, 6.617], [2.06, 8.692, 6.919], [6.157, 6.19, 16.038], [2.919, 5.975, 12.584], [5.129, 4.351, 12.388], [7.656, 9.063, 12.327], [0.511, 3.128, 11.452], [9.745, 5.273, 11.156], [10.15, 5.696, 7.049], [6.289, 7.556, 15.169], [1.544, 3.213, 7.355], [5.978, 0.838, 9.196], [6.539, 0.26, 5.432], [0.088, 8.867, 8.751], [5.784, 6.479, 8.414], [7.687, 3.846, 7.563], [4.573, 2.698, 7.675], [9.187, 7.157, 14.618], [4.982, 7.229, 9.597], [0.469, 8.68, 7.169], [9.09, 5.178, 5.924], [5.962, 8.259, 10.378], [5.279, 3.87, 8.589], [7.891, 8.132, 15.166], [10.352, 9.984, 6.393], [2.287, 1.399, 11.135], [1.357, 0.21, 11.87], [9.738, 0.863, 8.524], [10.107, 4.203, 12.308], [5.798, 6.813, 6.807], [8.772, 5.74, 9.983], [4.536, 1.378, 8.631], [9.944, 0.983, 6.923], [3.575, 8.362, 7.255], [5.678, 7.207, 13.74], [6.461, 5.6, 5.978], [10.088, 6.854, 15.946], [6.073, 9.755, 6.648], [4.11, 1.084, 14.052], [9.519, 5.755, 8.543], [6.605, 8.215, 6.496], [3.15, 3.108, 7.014], [6.627, 10.364, 8.064], [1.504, 2.949, 8.943], [10.481, 7.232, 6.652], [4.605, 1.296, 22.159], [5.784, 9.09, 15.702], [1.103, 8.017, 23.548], [1.1, 9.271, 21.965], [7.519, 1.544, 16.799], [6.351, 5.432, 22.448], [9.964, 10.33, 20.294], [1.105, 6.545, 22.161], [6.351, 4.057, 23.918], [8.099, 9.273, 21.966], [9.852, 5.434, 22.448], [4.604, 2.765, 23.55], [7.828, 9.814, 18.04], [1.064, 8.76, 19.897], [5.921, 4.205, 16.703], [3.49, 7.953, 17.232], [8.102, 6.548, 22.158], [10.157, 8.043, 13.604], [4.394, 3.403, 15.559], [1.106, 4.019, 21.968], [9.778, 7.827, 19.682], [6.435, 10.331, 20.284], [9.325, 2.745, 17.383], [7.908, 4.041, 19.888], [1.324, 7.704, 16.764], [2.854, 1.618, 23.976], [2.852, 4.058, 23.927], [8.528, 2.149, 19.173], [4.613, 3.745, 19.749], [9.848, 1.619, 23.976], [2.854, 6.869, 23.976], [5.365, 7.768, 19.27], [4.834, 10.431, 18.12], [7.806, 10.21, 16.088], [0.379, 1.401, 17.322], [6.352, 9.309, 23.924], [8.103, 1.3, 22.15], [4.602, 6.547, 22.157], [7.009, 3.619, 14.806], [9.85, 0.183, 22.449], [3.744, 6.692, 18.86], [6.351, 6.866, 23.975], [9.852, 6.868, 23.974], [4.608, 9.272, 21.963], [4.6, 4.02, 21.967], [2.852, 0.183, 22.448], [5.328, 2.673, 18.013], [2.946, 8.059, 20.175], [1.101, 1.295, 22.165], [4.548, 9.408, 19.894], [4.604, 8.017, 23.548], [9.732, 4.929, 20.266], [2.853, 9.31, 23.917], [8.102, 2.767, 23.544], [3.973, 9.655, 16.435], [1.579, 6.621, 18.43], [8.102, 4.025, 21.962], [6.357, 1.616, 23.973], [8.102, 8.017, 23.549], [9.851, 4.06, 23.92], [6.355, 0.18, 22.448], [6.28, 5.134, 20.31], [9.533, 2.955, 15.335], [8.438, 9.202, 19.874], [6.618, 1.295, 18.73], [0.275, 4.102, 17.598], [1.102, 2.768, 23.553], [2.742, 0.071, 20.212], [2.853, 5.43, 22.453], [9.847, 9.31, 23.921], [3.075, 5.288, 20.281], [2.663, 2.973, 19.31], [3.135, 1.067, 16.443], [0.945, 4.518, 15.451], [1.951, 2.569, 14.849], [1.91, 7.5, 13.522], [2.053, 1.172, 18.538], [1.149, 4.607, 19.491], [2.142, 9.233, 15.359], [4.216, 0.547, 12.082], [0.979, 0.647, 15.428], [9.185, 9.999, 13.264], [4.437, 6.099, 10.544], [4.651, 5.048, 18.11], [0.538, 0.536, 13.244], [1.36, 9.449, 18.044], [6.271, 2.583, 20.259], [9.648, 10.077, 15.472], [7.714, 4.197, 17.776], [8.811, 3.325, 12.845], [6.518, 5.274, 13.505], [2.087, 6.431, 15.407]]}, "structure_after_r2SCAN": {"cell_angstrom": [10.5, 10.5, 29.0], "elements": "O O O O O O O O O O Si O O Si O Si O Si Si Si O O Si O Si Si O O O O O O O O O Si Si Si Si O O O O Si Si Si Si O O O O O O Si O Si Si Si O Si Si O O O Si O O O O O O O O O Hf O O Hf O O O O Hf Hf O Hf Hf O O O O O O O Hf Hf Hf O O O Hf O O O O Hf O O O O O Hf Hf O O O O Hf O O O Hf Hf O O Hf Hf O O O Hf O Hf O O Hf Hf O Hf O Hf O O O O Ho O Ho In In O In In In O O O O O O O O In O", "tags": "11111101011001100110110011000111111010000000110010101101010001010100000021221212222211112112111112211221111222121222221121212211222221111121221111111111111111111111", "positions_angstrom": [[3.03, 3.825, 10.872], [0.435, 4.759, 13.367], [8.279, 9.633, 9.888], [0.105, 10.282, 10.864], [8.472, 5.818, 13.695], [7.982, 0.954, 14.0], [4.453, 9.65, 6.786], [2.547, 9.518, 12.077], [8.537, 1.467, 6.337], [8.308, 7.149, 10.456], [3.882, 5.014, 11.626], [7.376, 3.233, 5.024], [0.946, 4.693, 7.026], [3.532, 1.989, 15.075], [5.663, 0.284, 10.683], [6.876, 3.673, 8.947], [5.668, 2.308, 6.549], [7.502, 8.505, 10.804], [1.83, 2.852, 10.527], [7.638, 4.477, 6.065], [7.497, 4.7, 10.006], [6.998, 2.111, 9.385], [7.037, 1.801, 5.809], [3.736, 7.984, 8.844], [8.311, 2.564, 14.13], [9.765, 10.053, 9.48], [4.227, 7.091, 6.438], [0.634, 2.072, 6.617], [2.06, 8.692, 6.919], [6.197, 6.033, 15.792], [2.924, 5.89, 12.532], [5.135, 4.242, 12.289], [7.652, 9.019, 12.304], [0.493, 2.956, 11.395], [9.806, 5.161, 11.072], [10.15, 5.696, 7.049], [6.353, 7.423, 14.959], [1.544, 3.213, 7.355], [5.978, 0.838, 9.196], [6.539, 0.26, 5.432], [0.088, 8.867, 8.751], [5.784, 6.479, 8.414], [7.687, 3.846, 7.563], [4.573, 2.698, 7.675], [9.243, 6.998, 14.438], [4.964, 7.199, 9.596], [0.469, 8.68, 7.169], [9.09, 5.178, 5.924], [5.956, 8.21, 10.379], [5.279, 3.87, 8.589], [7.959, 7.965, 15.008], [10.352, 9.984, 6.393], [2.334, 1.313, 11.07], [1.391, 0.137, 11.795], [9.738, 0.863, 8.524], [10.099, 4.062, 12.216], [5.798, 6.813, 6.807], [8.786, 5.706, 9.983], [4.536, 1.378, 8.631], [9.944, 0.983, 6.923], [3.575, 8.362, 7.255], [5.768, 7.112, 13.51], [6.461, 5.6, 5.978], [10.147, 6.692, 15.759], [6.073, 9.755, 6.648], [4.174, 0.862, 14.03], [9.519, 5.755, 8.543], [6.605, 8.215, 6.496], [3.15, 3.108, 7.014], [6.627, 10.364, 8.064], [1.504, 2.949, 8.943], [10.481, 7.232, 6.652], [4.668, 1.106, 21.95], [5.841, 8.94, 15.512], [1.165, 7.827, 23.34], [1.163, 9.081, 21.757], [7.584, 1.39, 16.622], [6.414, 5.243, 22.239], [10.019, 10.138, 20.078], [1.168, 6.356, 21.952], [6.414, 3.868, 23.71], [8.161, 9.083, 21.757], [9.915, 5.244, 22.24], [4.667, 2.576, 23.341], [7.892, 9.66, 17.849], [1.122, 8.59, 19.707], [5.988, 4.041, 16.524], [3.549, 7.806, 17.016], [8.164, 6.359, 21.95], [10.206, 7.898, 13.428], [4.417, 3.26, 15.414], [1.168, 3.83, 21.76], [9.856, 7.654, 19.438], [6.5, 10.156, 20.084], [9.384, 2.607, 17.18], [7.972, 3.885, 19.69], [1.369, 7.558, 16.59], [2.917, 1.428, 23.767], [2.914, 3.869, 23.718], [8.598, 2.012, 18.981], [4.678, 3.578, 19.549], [9.91, 1.429, 23.767], [2.917, 6.68, 23.768], [5.436, 7.609, 19.049], [4.913, 10.261, 17.912], [7.835, 10.054, 15.907], [0.403, 1.24, 17.183], [6.414, 9.12, 23.715], [8.165, 1.111, 21.941], [4.665, 6.358, 21.948], [7.044, 3.464, 14.658], [9.912, -0.007, 22.24], [3.816, 6.536, 18.641], [6.414, 6.677, 23.766], [9.915, 6.679, 23.766], [4.671, 9.082, 21.755], [4.662, 3.831, 21.759], [2.914, -0.006, 22.24], [5.401, 2.506, 17.819], [3.014, 7.896, 19.948], [1.164, 1.106, 21.957], [4.62, 9.239, 19.689], [4.666, 7.827, 23.339], [9.799, 4.761, 20.06], [2.915, 9.12, 23.708], [8.165, 2.577, 23.336], [4.035, 9.514, 16.244], [1.649, 6.441, 18.215], [8.165, 3.835, 21.754], [6.42, 1.426, 23.764], [8.164, 7.828, 23.341], [9.913, 3.871, 23.711], [6.417, -0.009, 22.239], [6.335, 4.968, 20.101], [9.584, 2.799, 15.147], [8.495, 9.003, 19.667], [6.701, 1.135, 18.549], [0.344, 3.952, 17.39], [1.165, 2.579, 23.344], [2.805, -0.102, 20.018], [2.916, 5.241, 22.244], [9.91, 9.12, 23.712], [3.149, 5.129, 20.07], [2.728, 2.819, 19.104], [3.152, 0.923, 16.346], [1.075, 4.384, 15.302], [2.003, 2.415, 14.707], [1.936, 7.454, 13.399], [2.092, 1.012, 18.383], [1.218, 4.452, 19.279], [2.188, 9.093, 15.169], [4.246, 0.392, 12.047], [1.021, 0.484, 15.32], [9.259, 9.884, 13.154], [4.41, 6.042, 10.498], [4.722, 4.889, 17.909], [0.604, 0.44, 13.18], [1.437, 9.296, 17.852], [6.332, 2.414, 20.071], [9.692, 9.914, 15.335], [7.783, 4.049, 17.578], [8.772, 3.201, 12.683], [6.564, 5.139, 13.364], [2.145, 6.314, 15.23]]}, "notes_on_the_results": {"known_limit": "Where our DFT code holds a lanthanide's 4f shell in the core, it uses pslibrary's PAW files with an added f projector. That projector was set by agreement with VASP, so a repeat in VASP isn't wholly independent. "}, "run_times": ["melt and quench of 2 cells with the learned potential PET-MAD, 64 runs (164 atoms): 1,989 to 6,169 s each on 4 vCPUs (AMD EPYC, Intel Xeon).", "r²SCAN relaxation in our DFT code, 128 runs (164 atoms): 141 to 1,187 s each on 16 vCPUs (AMD EPYC, Intel Xeon).", "HSE06 single point in our DFT code, 4 runs (164 atoms): 423 to 1,317 s each on 16 vCPUs (AMD EPYC, Intel Xeon)."]}